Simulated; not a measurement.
{"material": "amorphous Ge₄₅Ga₁₇Se₂₆Te₁₂", "nominal_atomic_percent": {"Ga": 17.0, "Ge": 45.0, "Se": 26.0, "Te": 12.0}, "how_its_cells_were_made": "A learned potential (a NEP) cooled 6 melts of about 100 atoms (starting temperature 1200 K) at 0.7 K/ps, under 0.3 GPa, and another, PET-MAD, annealed them. VASP, in r²SCAN+rVV10 without spin, then relaxed each glass's atoms and volume at 0 K. The melts were cooled under a load, which was chosen to bring six trial glasses near their measured densities. So fast a quench leaves more disorder than a real glass has, and the composition may really crystallise or unmix.", "cell": "Number 4 of 6. One cell's values scatter about the glass's.", "atoms_in_the_cell": {"Ga": 18, "Ge": 46, "Se": 27, "Te": 12}, "structure": {"method": "A learned potential's quench, last relaxed in r²SCAN+rVV10 by our DFT code.", "cubic_cell_side_angstrom": 13.843, "positions_angstrom": {"Ga": [[5.44, 11.39, 8.86], [11.84, 1.85, 0.44], [11.56, 4.83, 8.04], [4.59, 6.53, 0.59], [6.21, 13.49, 1.28], [2.72, 10.38, 10.97], [10.72, 6.5, 11.45], [0.84, 4.18, 5.51], [8.14, 0.01, 4.45], [8.71, 10.42, 2.91], [8.63, 2.11, 7.83], [8.32, 6.59, 8.53], [9.18, 6.58, 1.21], [3.85, 2.47, 13.14], [11.72, 9.03, 8.25], [13.83, 7.2, 3.89], [8.84, 9.74, 10.54], [7.41, 8.32, 5.52]], "Ge": [[2.8, 1.1, 6.65], [10.29, 12.56, 7.74], [6.03, 11.58, 12.83], [8.09, 3.51, 1.5], [13.82, 5.61, 7.3], [6.02, 7.3, 2.74], [2.93, 3.77, 9.24], [13.35, 11.11, 8.45], [3.7, 13.0, 1.25], [12.97, 10.98, 2.78], [4.13, 13.54, 5.06], [3.04, 8.76, 5.35], [11.71, 12.87, 5.62], [9.56, 2.41, 13.7], [0.68, 1.77, 5.71], [0.49, 0.69, 3.52], [6.93, 4.44, 11.15], [12.46, 1.07, 6.76], [0.39, 4.66, 11.53], [4.31, 3.0, 7.16], [6.32, 1.94, 2.22], [7.2, 0.11, 11.28], [10.79, 2.88, 6.71], [3.91, 12.4, 11.73], [0.12, 12.27, 4.64], [2.81, 8.38, 12.33], [2.85, 0.21, 13.1], [3.02, 0.72, 2.98], [11.21, 3.61, 4.27], [8.16, 13.64, 6.91], [0.52, 0.71, 12.55], [0.92, 6.9, 13.03], [9.14, 3.27, 11.41], [13.52, 8.74, 0.3], [2.92, 10.73, 2.17], [10.49, 13.81, 3.67], [9.37, 4.94, 3.09], [2.97, 4.35, 11.76], [2.3, 13.65, 8.63], [12.23, 9.63, 12.15], [2.47, 11.42, 5.25], [3.98, 6.75, 6.87], [1.83, 11.45, 7.64], [12.07, 1.68, 2.86], [12.46, 13.48, 8.73], [0.44, 0.68, 10.1]], "Se": [[4.54, 13.54, 9.65], [7.23, 5.37, 0.23], [12.44, 7.92, 10.43], [9.39, 9.55, 4.98], [8.53, 7.3, 10.91], [6.48, 11.91, 6.81], [6.93, 12.09, 3.21], [6.73, 8.21, 7.79], [0.68, 11.0, 0.87], [7.88, 8.65, 1.42], [5.4, 9.21, 4.33], [2.2, 7.86, 3.25], [10.39, 6.87, 7.36], [6.45, 10.16, 10.75], [0.09, 2.93, 13.43], [3.45, 9.92, 8.66], [0.5, 3.0, 9.39], [12.36, 13.54, 13.27], [9.27, 1.24, 10.12], [6.02, 2.24, 11.94], [6.72, 1.98, 4.55], [11.22, 4.33, 10.53], [4.07, 2.85, 1.85], [13.35, 4.86, 3.54], [10.11, 10.69, 12.32], [11.19, 6.3, 13.76], [9.54, 10.24, 8.26]], "Te": [[0.17, 11.29, 11.04], [7.09, 4.26, 8.36], [4.49, 9.48, 0.27], [7.41, 5.71, 4.67], [2.01, 6.29, 8.82], [2.1, 5.46, 1.0], [3.4, 4.67, 5.18], [12.0, 8.51, 2.48], [10.67, 11.92, 1.81], [4.53, 6.55, 11.52], [13.66, 8.13, 6.34], [8.52, 13.76, 13.62]]}}, "density": {"method": "The volume that VASP's r²SCAN+rVV10 gave after the learned potential's quench.", "known_error": "It was about 4% under the measured density in 32 chalcogenide glasses and films.", "g_per_cm3": 5.17}, "thermal_conductivity": {"method": "Calculated by the harmonic theory of Allen and Feldman, in r²SCAN+rVV10 without spin, by our plane-wave PAW DFT code. That relaxed the cell's atoms again at its volume, to 0.003 eV/Å, and found its force constants by perturbation theory, at 420 eV and Γ. They were interpolated to 4×4×4 wavevectors. The long-ranged forces of the Born charges are left out in this cell, where the filled and empty levels at that k-point, which may be a defect's, lie within 0.5 eV, and the levels there are smeared by 0.05 eV. A mode's diffusivity sums its couplings to the others by the heat flux, and we gave that sum's delta function a Gaussian's standard deviation of 0.46 meV, which is four spacings of the lower half of the modes. The modes have Bose–Einstein statistics, and the structure is frozen at every temperature. Anharmonicity, the long free paths of sound waves, any electrons' heat and a film's interfaces are left out.", "known_error": "It usually reads low, and it failed its check on changes. For about 35 chalcogenide glasses and films at room temperature, it gave a median of about 0.75 of the measured value, and 0.6 to 1.15 for eight in ten. Most bulk selenides read about 0.7, as did Ge₂Sb₂Te₅, the best-measured film, while one laboratory's films and two Te-rich glasses mostly read high. It followed the changes among bulk Ge–Ga–Se glasses, but among like tellurides it did worse than assuming none. Other temperatures are unchecked, and many such glasses soften or crystallise below 600 K.", "at_300_k_w_per_m_k": 0.234, "along_x_y_and_z_at_300_k_w_per_m_k": [0.227, 0.247, 0.228], "by_temperature_w_per_m_k": {"100 K": 0.205, "150 K": 0.222, "200 K": 0.229, "250 K": 0.232, "300 K": 0.234, "400 K": 0.236, "500 K": 0.237, "600 K": 0.238}}, "run_times": ["r²SCAN+rVV10 relaxation, perturbation theory and Allen–Feldman sums in our DFT code (103 atoms): 3,075 s on 16 vCPUs (AMD EPYC)."]}